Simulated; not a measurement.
{"formula": "Ga4SiO8", "space_group": "C2/m", "property": "electric field gradients and quadrupole couplings", "method": {"name": "r²SCAN", "program": "dft", "known_error": "In our tests on 74 crystals, 83 quadrupole couplings of various elements lay typically 10% from the measured ones, and within 25% four times in five, though small ones can be far off."}, "notes": ["The gradients are for atoms at rest. Vzz is the tensor's principal value of largest size. A coupling is the size of eQVzz/h, for the isotope's tabulated quadrupole moment Q (Stone, IAEA, INDC(NDS)-0833, 2021). A site's number counts its element's sites in the structure's order.", "The remaining notes are on the crystal's structure and ground state.", "The gap in r²SCAN is typically 20 to 30% too narrow, by our tests."], "values": {"sites": {"Ga1": {"Vzz_1e21_V_per_m2": 3.63, "asymmetry": 0.7, "Vzz_axis": "towards a neighbouring O", "isotope": "69Ga", "quadrupole_coupling_size_MHz": 15.0, "highest_NQR_line_MHz": 8.1}, "Ga2": {"Vzz_1e21_V_per_m2": 1.99, "asymmetry": 0.79, "Vzz_axis": "towards a neighbouring O", "isotope": "69Ga", "quadrupole_coupling_size_MHz": 8.21, "highest_NQR_line_MHz": 4.52}, "Si": {"Vzz_1e21_V_per_m2": -5.18, "asymmetry": 0.35}, "O1": {"Vzz_1e21_V_per_m2": -9.97, "asymmetry": 0.17, "isotope": "17O", "quadrupole_coupling_size_MHz": 6.17, "highest_NQR_line_MHz": 1.84}, "O2": {"Vzz_1e21_V_per_m2": -8.85, "asymmetry": 0.57, "isotope": "17O", "quadrupole_coupling_size_MHz": 5.48, "highest_NQR_line_MHz": 1.56}, "O3": {"Vzz_1e21_V_per_m2": 4.03, "asymmetry": 0.42, "isotope": "17O", "quadrupole_coupling_size_MHz": 2.49, "highest_NQR_line_MHz": 0.724}, "O4": {"Vzz_1e21_V_per_m2": -11.0, "asymmetry": 0.01, "isotope": "17O", "quadrupole_coupling_size_MHz": 6.84, "highest_NQR_line_MHz": 2.05}}}, "structure": {"cell": {"a": 12.291, "b": 2.942, "c": 9.311, "beta": 126.2}, "sites": [["Ga", "4i", 0.2435, 0, 0.6434], ["Ga", "4i", 0.461, 0, 0.2774], ["Si", "2a", 0, 0, 0], ["O", "4i", 0.1156, 0, 0.7031], ["O", "4i", 0.1523, 0, 0.2066], ["O", "4i", 0.3544, 0, 0.5367], ["O", "4i", 0.4447, 0, 0.0681]], "relaxed_in": "r²SCAN", "starting_structure": "a calculated one from the Alexandria database"}, "ground_state": {"method": "r²SCAN", "program": "dft", "energy_above_hull_meV_per_atom": 65, "magnetic_order": "none"}, "notes_on_the_results": {"notes": ["By Löwdin's projections, Ga1's p orbital along the axis of Vzz holds 0.41 electrons, and the two across it 0.42 each on average; Ga2's p orbital along the axis of Vzz holds 0.41 electrons, and the two across it 0.41 each on average. These counts move charge from anions to cations, so they compare only between sites with like neighbours, and to about 0.03 electron. In our tests an imbalance of under 0.2 electron followed the gradient poorly."]}, "run_times": {"this_property": ["r²SCAN single point with electric field gradients (13 atoms, 300 k-points): 13 s on 4 vCPUs (AMD EPYC).", "r²SCAN single point (13 atoms, 300 k-points): 15 s on 4 vCPUs (AMD EPYC).", "Together these used 1.9 vCPU-minutes."]}}